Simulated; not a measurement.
{"formula": "La3BeAlS7", "space_group": "P6_3", "property": "point defect", "of": {"defect": "Li on Be's site"}, "method": {"name": "DD-RSH-CAM supercell at one k-point, with the atoms held where r²SCAN left them after a search in PBEsol, and corrected for its size", "program": "VASP 6.6.1, with our DFT code for the band gap and the permittivities, and pydefect 0.10.1 for the correction", "known_error": "Four deep acceptors' levels were 0.4 to 1.2 eV deeper than measured."}, "notes": ["Charges from +1 to −1 were calculated, in a supercell of 48 atoms whose images lie 10.2 Å apart. There, at one mean-value k-point, away from Γ, VASP relaxed ten defect structures with PBEsol, and then, with r²SCAN, the best at each charge that the defect held. A relaxation stops, often at its first step in the second functional, once it is predicted to gain under 4 meV more in the first or 8 meV in the second, and that gain is counted. One that runs out of steps may have up to 50 meV left. The size correction (after Kumagai and Oba) uses a static permittivity of 16.6 to 19.7 by axis.", "VASP then ran DD-RSH-CAM on four of the defect's structures and on the perfect cell, with the atoms held. Those are the states that were stable in r²SCAN or might become so, and the hybrid hasn't tested any other charge. The valence-band top is the perfect cell's highest level, moved by r²SCAN's step from its k-point to the true top, and the gap of 3.3 eV is DD-RSH-CAM's by our DFT code. DD-RSH-CAM's share of exact exchange falls from 100% at short range to 16% at long range, which is the inverse of the crystal's electronic permittivity, and is half way between at 0.4 Å.", "This Li has no valence electron left to give once the defect's charge is −1, so at +1 the further holes are on the host's atoms. Only the nearest neighbours are listed, so longer bonds may be left out.", "The remaining notes are on the crystal's structure and ground state.", "The gap in r²SCAN is typically 20 to 30% too narrow, by our tests."], "caution": "Some of these results are doubtful; see the notes after them.", "values": {"host_band_gap_eV": 3.33, "stable_charges": [1, -1], "transition_levels": [{"charges": "+1/-1", "above_valence_band_eV": 0.85, "below_conduction_band_eV": 2.47}]}, "structure": {"cell": {"a": 10.198, "c": 5.989}, "sites": [["La", "6c", 0.1411, 0.3916, 0], ["Be", "2b", "1/3", "2/3", 0.4126], ["Al", "2a", 0, 0, 0.2956], ["S", "2b", "1/3", "2/3", 0.7633], ["S", "6c", 0.0785, 0.2153, 0.5527], ["S", "6c", 0.1125, 0.5925, 0.2845]], "relaxed_in": "r²SCAN", "starting_structure": "a calculated one from the Materials Project"}, "ground_state": {"method": "r²SCAN", "program": "our DFT code", "energy_above_hull_meV_per_atom": 66, "magnetic_order": "none"}, "notes_on_the_results": {"notes": ["As the Fermi level rises through the gap, the defect's charge goes from +1 to −1. (+1/−1) lies 0.85 eV above the valence-band top and 2.47 eV below the conduction-band bottom. It takes more than one electron at once (negative U), and there the charge 0 lies 0.23 eV higher.", "Counting from the valence-band top, the study from r²SCAN's energies, in HSE06's gap of 3.0 eV, has (+1/0) at 0.51 eV; (0/−1) at 0.56 eV. That puts (+1/0) 2.49 eV and (0/−1) 2.44 eV below HSE06's conduction-band bottom. That study's energy at a charge of 0 isn't plain r²SCAN's, whose self-interaction tends to spread a carrier. The trapped hole's energy is taken from its orbital, as calculated in the same structure without that carrier.", "At a charge of −1, it has 4 S at 2.26 to 2.36 Å, where Be had 4 S at 2.10 to 2.13 Å. At a charge of +1, it has 4 S at 2.30 to 2.74 Å, where Be had 4 S at 2.10 to 2.13 Å (of which 1 S is now 3.22 Å away), and lies 1.3 Å off the site, and one S atom has moved 1.1 Å off its site, and two S have formed a bond of 2.10 Å.", "With self-interaction taken out, the study in r²SCAN traps a hole 0.56 eV from the valence-band top, at a charge of 0. Methods can differ by half an eV or more on such a carrier, even on one structure.", "Much of the conduction-band bottom lies on La, whose 4f levels r²SCAN misplaces, so the defect's levels are less sure than usual.", "The remaining notes are on the crystal's structure and ground state.", "The crystal lies 66 meV per atom above another structure of this formula, one from the Materials Project in space group P6_3 too but with its atoms arranged differently."]}, "run_times": {"this_property": ["Our DFT code, r²SCAN DFPT permittivity and Born charges with their ground state (24 atoms, 45 k-points, further k-points of its own for the field's response): 23 s on 16 vCPUs (AMD EPYC).", "Our DFT code, RPA@r²SCAN dielectric matrix at one q-point with its ground state (24 atoms, 2 k-points, 2,250 empty bands, 100 eV screening cutoff): 2.0 min on 16 vCPUs (Intel Xeon).", "Our DFT code, DD-RSH-CAM single point (24 atoms, 36 k-points): 75 s on 32 vCPUs (AMD EPYC).", "Our DFT code, DD-RSH-CAM's screened stand-in single point with band energies (24 atoms, 36 k-points, bands at 2 k-points): 99 s on 32 vCPUs (AMD EPYC).", "Our DFT code, r²SCAN single point (24 atoms, 36 k-points): 31 s on 4 vCPUs (Intel Xeon).", "Our DFT code, HSE06 single point with band energies (24 atoms, 36 k-points, bands at 2 k-points): 1.7 min on 32 vCPUs (AMD EPYC).", "Our DFT code, r²SCAN single point with band energies (24 atoms, 45 k-points, bands at 4 k-points): 39 s on 4 vCPUs (Intel Xeon).", "Our DFT code, r²SCAN DFPT Γ-point phonons, permittivity and Born charges with their ground state (24 atoms, 45 k-points, further k-points of its own for the field's response): 2.8 min on 16 vCPUs (Intel Xeon).", "pydefect, finite-size charge corrections, 14 runs: 1 to 3 s each on 4 vCPUs (AMD EPYC), summing to 28 s.", "Its runs, timed or not, include those on the perfect crystal, and the semilocal search for the defect's structures."]}}